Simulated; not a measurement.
{"formula": "CrMn2AlC", "space_group": "P4/mmm", "property": "altermagnetism and spin splitting", "method": {"name": "r²SCAN", "program": "dft", "known_error": "Its classing of a given order agreed with a second analysis for all 137 antiferromagnets in our tests, so it is as sure as the calculated order and structure."}, "notes": ["In the calculated order, spins are opposed in half of the Mn–Mn pairs at 2.79 Å and in all at 3.87 Å. The real crystal's pattern can be another.", "The remaining notes are on the crystal's structure and ground state.", "r²SCAN puts the magnetic metals Cr, Fe and Co too low in energy beside many of their compounds, so one that has been made can seem unstable, most of all where that element is among its competing phases.", "r²SCAN can give a metal moments that are too large, or that the real one lacks, and can choose the wrong order."], "caution": "The crystal's structure or ground state is in some doubt; see the notes after the results.", "values": {"is_altermagnet": false, "largest_spin_moment_within_a_sphere_μB": 2.84}, "structure": {"cell": {"a": 3.95, "c": 3.868}, "sites": [["Cr", "1a", 0, 0, 0], ["Mn", "2e", 0, 0.5, 0.5], ["Al", "1c", 0.5, 0.5, 0], ["C", "1b", 0, 0, 0.5]], "relaxed_in": "r²SCAN", "starting_structure": "a calculated one from the Alexandria database"}, "ground_state": {"method": "r²SCAN", "program": "dft", "energy_above_hull_meV_per_atom": 13, "magnetic_order": "antiferromagnetic"}, "notes_on_the_results": {"notes": ["It isn't an altermagnet, since a translation takes one spin's atoms to the other's, which makes the two spins' bands the same at every k-point. None of the orders that were searched is one.", "The remaining notes are on the crystal's structure and ground state.", "In its magnetic order, a distortion strains the crystal by up to 1.3%, which is averaged out in the structure that is given."]}}